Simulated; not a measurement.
{"formula": "Tm2CdS4", "space_group": "Fd-3m", "property": "Bader charges", "method": {"name": "r²SCAN, with Bader's analysis of the density", "program": "our DFT code", "known_error": "In our tests on ten compounds of lanthanides with 4f in the core, our DFT code's charge on the lanthanide was 0.03 to 0.08 e higher than VASP's, and no other element's differed by more."}, "notes": ["A Bader charge is not an oxidation state: in a salt it's usually smaller, and in an alloy it also counts how the atoms share the space.", "Our own script averages the atoms' charges, and gives any maximum of the density on a bond between two like atoms of a non-metal or metalloid to those atoms.", "The remaining notes are on the crystal's structure and ground state.", "Tm is calculated as trivalent, with its 4f electrons held in the core, so their moment and levels are left out. Its PAW file is pslibrary's, regenerated with an added f projector that was set by agreement with VASP.", "Tm's empty 4f level may really lie below the conduction band, and narrow the gap.", "The gap in r²SCAN is typically 20 to 30% too narrow, by our tests."], "caution": "The crystal's structure or ground state is in some doubt; see the notes after the results.", "values": {"mean_charges_e": {"Tm": 2.0, "Cd": 1.02, "S": -1.25}, "mean_basin_volumes_Å3": {"Tm": 14.3, "Cd": 21.1, "S": 30.5}}, "structure": {"origin_choice": 2, "cell": {"a": 11.113}, "sites": [["Tm", "16c", 0, 0, 0], ["Cd", "8b", 0.375, 0.375, 0.375], ["S", "32e", 0.2422, 0.2422, 0.2422]], "relaxed_in": "r²SCAN", "starting_structure": "a calculated one from the Materials Project"}, "ground_state": {"method": "r²SCAN", "program": "our DFT code", "energy_above_hull_meV_per_atom": 0, "magnetic_order_without_4f_moments": "none"}, "notes_on_the_results": {"notes": ["The remaining notes are on the crystal's structure and ground state.", "Learned potentials relaxed some other structures of this formula and put them higher, and DFT didn't calculate them, so one may still be lower."]}, "run_times": {"this_property": ["Our DFT code, r²SCAN single point with Bader charges (14 atoms, 5×5×5 k-mesh): 16 s on 4 vCPUs (AMD EPYC)."]}}